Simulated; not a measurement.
{"formula": "Sr4LaFe4CrO15", "space_group": "Cm", "property": "electric field gradients and quadrupole couplings", "method": {"name": "r²SCAN+U (U = 2.5 eV on Fe and 1 eV on Cr)", "program": "dft", "known_error": "In our tests on 74 crystals, none a known magnet or with a U, 83 quadrupole couplings lay typically 10% from the measured ones, but small ones can be far off, and in four salts with nearly degenerate d orbitals Fe's Mössbauer splittings were mostly 1.6 to 3 times too large."}, "notes": ["The gradients are for atoms at rest. Vzz is the tensor's principal value of largest size. A coupling is the size of eQVzz/h, for the isotope's tabulated quadrupole moment Q (Stone, IAEA, INDC(NDS)-0833, 2021). A site's number counts its element's sites in the structure's order.", "The gradients are those of the magnetic state, whose order, uneven filling of the orbitals or slight distortion can give a site a gradient or an asymmetry that the structure's symmetry forbids. Where it makes a site's atoms differ, the largest is given. An NQR line leaves out the hyperfine field of that order, which would split it.", "The remaining notes are on the crystal's structure and ground state.", "In our tests on oxides, the gap in r²SCAN with a U missed measured ones by 0.5 eV on average, and was about as often too wide as too narrow.", "r²SCAN+U can choose the wrong magnetic order, or give one to a crystal that really has none."], "caution": "Some of these results are doubtful; see the notes after them.", "values": {"sites": {"Sr1": {"Vzz_1e21_V_per_m2": 2.44, "asymmetry": 0.43, "isotope": "87Sr", "quadrupole_coupling_size_MHz": 18.0, "highest_NQR_line_MHz": 2.95}, "Sr2": {"Vzz_1e21_V_per_m2": 0.52, "asymmetry": 0.9, "isotope": "87Sr", "quadrupole_coupling_size_MHz": 3.83, "highest_NQR_line_MHz": 0.594}, "Sr3": {"Vzz_1e21_V_per_m2": 1.8, "asymmetry": 0.24, "isotope": "87Sr", "quadrupole_coupling_size_MHz": 13.3, "highest_NQR_line_MHz": 2.21}, "Sr4": {"Vzz_1e21_V_per_m2": 3.01, "asymmetry": 0.0, "isotope": "87Sr", "quadrupole_coupling_size_MHz": 22.2, "highest_NQR_line_MHz": 3.7}, "La": {"Vzz_1e21_V_per_m2": -2.4, "asymmetry": 0.31, "Vzz_axis": "at 27° to its shortest bond (to O)", "isotope": "139La", "quadrupole_coupling_size_MHz": 12.0, "highest_NQR_line_MHz": 2.54}, "Fe1": {"Vzz_1e21_V_per_m2": 0.77, "asymmetry": 0.32}, "Fe2": {"Vzz_1e21_V_per_m2": -1.01, "asymmetry": 0.33}, "Fe3": {"Vzz_1e21_V_per_m2": 3.36, "asymmetry": 0.18}, "Fe4": {"Vzz_1e21_V_per_m2": -6.59, "asymmetry": 0.05}, "Cr": {"Vzz_1e21_V_per_m2": 14.6, "asymmetry": 0.03, "isotope": "53Cr", "quadrupole_coupling_size_MHz": 52.8, "highest_NQR_line_MHz": 26.4}, "O1": {"Vzz_1e21_V_per_m2": 11.8, "asymmetry": 0.01, "isotope": "17O", "quadrupole_coupling_size_MHz": 7.32, "highest_NQR_line_MHz": 2.2}, "O2": {"Vzz_1e21_V_per_m2": 10.7, "asymmetry": 0.22, "isotope": "17O", "quadrupole_coupling_size_MHz": 6.61, "highest_NQR_line_MHz": 1.96}, "O3": {"Vzz_1e21_V_per_m2": 3.99, "asymmetry": 0.12, "isotope": "17O", "quadrupole_coupling_size_MHz": 2.47, "highest_NQR_line_MHz": 0.738}, "O4": {"Vzz_1e21_V_per_m2": 5.72, "asymmetry": 0.24, "isotope": "17O", "quadrupole_coupling_size_MHz": 3.54, "highest_NQR_line_MHz": 1.05}, "O5": {"Vzz_1e21_V_per_m2": 5.85, "asymmetry": 0.21, "isotope": "17O", "quadrupole_coupling_size_MHz": 3.62, "highest_NQR_line_MHz": 1.08}, "O6": {"Vzz_1e21_V_per_m2": 6.37, "asymmetry": 0.28, "isotope": "17O", "quadrupole_coupling_size_MHz": 3.94, "highest_NQR_line_MHz": 1.17}, "O7": {"Vzz_1e21_V_per_m2": 11.7, "asymmetry": 0.12, "isotope": "17O", "quadrupole_coupling_size_MHz": 7.25, "highest_NQR_line_MHz": 2.17}, "O8": {"Vzz_1e21_V_per_m2": 11.2, "asymmetry": 0.12, "isotope": "17O", "quadrupole_coupling_size_MHz": 6.96, "highest_NQR_line_MHz": 2.08}, "O9": {"Vzz_1e21_V_per_m2": 7.86, "asymmetry": 0.62, "isotope": "17O", "quadrupole_coupling_size_MHz": 4.86, "highest_NQR_line_MHz": 1.37}, "O10": {"Vzz_1e21_V_per_m2": 7.71, "asymmetry": 0.72, "isotope": "17O", "quadrupole_coupling_size_MHz": 4.77, "highest_NQR_line_MHz": 1.32}}}, "structure": {"cell": {"a": 16.585, "b": 5.449, "c": 6.728, "beta": 106.21}, "sites": [["Sr", "2a", 0, 0, 0], ["Sr", "2a", 0.1975, 0, 0.8058], ["Sr", "2a", 0.394, 0, 0.5891], ["Sr", "2a", 0.6001, 0, 0.4133], ["La", "2a", 0.7965, 0, 0.2042], ["Fe", "2a", -0.0029, 0, 0.5104], ["Fe", "2a", 0.1938, 0, 0.3029], ["Fe", "2a", 0.6001, 0, 0.8945], ["Fe", "2a", 0.7972, 0, 0.7045], ["Cr", "2a", 0.4066, 0, 0.094], ["O", "2a", 0.0943, 0, 0.3943], ["O", "2a", 0.2876, 0, 0.2069], ["O", "2a", 0.4938, 0, 0.016], ["O", "2a", 0.7022, 0, 0.8186], ["O", "2a", 0.8927, 0, 0.5993], ["O", "4b", 0.045, 0.2523, 0.7066], ["O", "4b", 0.1461, 0.25, 0.1122], ["O", "4b", 0.2432, 0.2477, 0.4983], ["O", "4b", 0.346, 0.2404, 0.9189], ["O", "4b", 0.4358, 0.2421, 0.2948]], "relaxed_in": "r²SCAN+U (U = 2.5 eV on Fe and 1 eV on Cr)", "starting_structure": "a calculated one from the Materials Project"}, "ground_state": {"method": "r²SCAN+U", "program": "dft", "energy_above_hull_meV_per_atom": 44, "magnetic_order": "antiferromagnetic"}, "notes_on_the_results": {"notes": ["Where the asymmetry is near 1, Vzz's sign and axis say little.", "The remaining notes are on the crystal's structure and ground state.", "The electrons with a U may settle in several states, and this is the lowest that a search found in this cell."]}, "run_times": {"this_property": ["r²SCAN+U single point with electric field gradients (50 atoms, 81 k-points, spin-polarised): 2.4 min on 16 vCPUs (AMD EPYC)."]}}